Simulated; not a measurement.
{"formula": "La2YInO6", "space_group": "P2_1/c", "property": "refractive index and optical absorption", "method": {"name": "r²SCAN by independent particles, moved to HSE06's gap, without excitons, local fields, phonons or spin–orbit coupling", "program": "dft", "known_error": "In our tests on 54 crystals with direct gaps over 1.2 eV, it missed the refractive index measured below the gap by 3% on average, while Abbe numbers were about a quarter too high, and absorption near the edge was often only half the measured."}, "notes": ["r²SCAN misplaces the f levels of La, so the transitions from or to them are unreliable.", "Coordinates of k are in the reciprocal axes of the conventional cell.", "The remaining notes are on the crystal's structure and ground state.", "The gap in r²SCAN is typically 20 to 30% too narrow, by our tests."], "values": {"refractive_index_at_long_wavelengths": 2.0, "electronic_permittivity": 4.02, "refractive_index_at_589_nm": 2.04, "refractive_index_at_589_nm_by_polarisation": {"nearly perpendicular to the ab plane": 2.01, "along b": 2.05, "at 5° from a": 2.06}, "birefringence_at_long_wavelengths": 0.044, "birefringence_at_589_nm": 0.046, "abbe_number": 40, "onset_of_direct_absorption_at_1_per_μm_eV": 6.06, "onset_above_band_gap_eV": 0.37, "onset_of_direct_absorption_at_10_per_μm_eV": 6.27, "direct_absorption_at_589_nm_per_μm": 0, "efficiency_of_an_ideal_solar_cell_0.5_μm_thick_by_direct_absorption_percent": 0.0}, "structure": {"cell": {"a": 5.806, "b": 6.017, "c": 10.169, "beta": 124.36}, "sites": [["La", "4e", 0.2668, 0.0516, 0.7508], ["Y", "2a", 0, 0, 0], ["In", "2d", 0.5, 0, 0.5], ["O", "4e", 0.1321, 0.0521, 0.254], ["O", "4e", 0.2645, 0.6943, 0.0646], ["O", "4e", 0.3742, 0.1995, 0.0643]], "relaxed_in": "r²SCAN", "starting_structure": "a calculated one from the Alexandria database"}, "ground_state": {"method": "r²SCAN", "program": "dft", "energy_above_hull_meV_per_atom": 13, "magnetic_order": "none"}, "notes_on_the_results": {"notes": ["Every transition is moved up by 1.03 eV, which makes the least direct gap 5.99 eV, as in HSE06. The band gap in HSE06 is 5.68 eV, and without phonons nothing is absorbed between the two.", "The transition across r²SCAN's least direct gap, at the zone-boundary point k = (0.5, 0, 0), is forbidden or nearly so: its Kane energy 2|p|²/m is under 0.01 eV. The first transition at that point whose mean Kane energy is 1 eV or more lies 0.93 eV higher.", "Some polarisation reaches 1 per μm at 6.03 eV, and at 6.14 eV all of them do, a spread of 0.11 eV. The first polarisation lies perpendicular to the ab plane and the last along a, 88° apart.", "Up to 13 eV, the mean ε₂, smoothed, has a peak of 6.1 at 8.7 eV.", "The onsets share the error of HSE06's gap. In our tests on crystals other than halides to which it gave 4 to 6 eV, HSE06 missed 14 measured band gaps by 0.4 eV on average, nearly always too narrow, and 28 edges of absorption by as much, either way."]}, "run_times": {"this_property": ["HSE06 single point with band energies (20 atoms, 24 k-points, bands at 7 k-points): 36 s on 16 vCPUs (AMD EPYC).", "r²SCAN single point with independent-particle optics, 2 runs (20 atoms, 60 k-points): 59 s (1 k-point for the optics, 97 empty bands) and 25 min (120 empty bands) on 4 vCPUs (AMD EPYC).", "Together these used 1.9 vCPU-hours."]}}